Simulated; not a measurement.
{"formula": "HfCo4Cu", "space_group": "F-43m", "property": "relaxed structure and formation energy", "method": {"name": "r²SCAN", "program": "dft", "known_error": "On magnetic metals in our tests, it missed measured formation enthalpies by 0.08 eV per atom and volumes by 2% on average. Its competing phases and elements may have used any of our builds. Put on one zero, their energies agreed within 0.13 meV per atom in nine of ten, but about one magnetic run in fifty ended in another state."}, "notes": ["A learned potential took the relaxation's first steps, and DFT finished it. No distortion of lower symmetry was looked for, except any that an order of spins or orbitals brings, so the crystal may be unstable against one.", "The values with spin–orbit coupling rest on a further run, with no atom moved and the spins started along c. All the others leave it out.", "The hull is built from a list of measured and predicted phases of these elements, in the same method. Most of those were relaxed by a learned potential and then loosely by DFT, which in a few left the potential's cell as it was.", "In our tests the cohesive energies of 22 transition metals missed by 0.4 eV per atom on average, and a compound carries its elements' errors in proportion.", "The states at the Fermi level are averaged over about 0.1 eV.", "The formation energy is relative to hcp Hf, ferromagnetic fcc Co (lower in r²SCAN than its usual form) and fcc Cu.", "Our list of phases has no other structure of this formula, so none was compared.", "r²SCAN puts the magnetic metals Cr, Fe and Co too low in energy beside many of their compounds, so one that has been made can seem unstable, most of all where that element is among its competing phases. In our tests, the formation energies of CoSb, Co₂P, Zr₂Co, HfCo₂, FeGe, FeSi and Cr₃Si lay about 0.1 to 0.2 eV per atom above measured ones, but those of Pt's alloys with Cr or Fe (CrPt₃, FePt, FePt₃ and Fe₃Pt) lay about as far below.", "r²SCAN can give a metal moments that are too large, or that the real one lacks, and can choose the wrong order."], "structure": {"cell": {"a": 6.709}, "sites": [["Hf", "4a", 0, 0, 0], ["Co", "16e", 0.625, 0.625, 0.625], ["Cu", "4c", 0.25, 0.25, 0.25]], "relaxed_in": "r²SCAN", "before_relaxation": {"source": "a calculated one from the Alexandria database", "space_group": "F-43m", "cell": {"a": 6.731}, "sites": [["Hf", "4a", 0, 0, 0], ["Co", "16e", 0.6244, 0.6244, 0.6244], ["Cu", "4c", 0.25, 0.25, 0.25]]}}, "values": {"formation_energy_eV_per_atom": -0.114, "energy_above_hull_meV_per_atom": 57, "cohesive_energy_eV_per_atom": 4.97, "band_gap_eV": 0.0, "states_at_fermi_level_per_eV_per_atom": 1.02, "unenhanced_sommerfeld_coefficient_mJ_per_K2_per_mol_of_atoms": 2.4, "density_g_per_cm3": 10.51, "volume_Å3_per_atom": 12.58, "magnetic_order": "ferromagnetic", "kind_of_order_is_decided_in_this_method": true, "net_moment_μB_per_formula_unit": 5.8, "formation_energy_with_spin_orbit_eV_per_atom": -0.116, "band_gap_with_spin_orbit_eV": 0.0, "states_at_fermi_level_with_spin_orbit_per_eV_per_atom": 1.05, "dimensions_of_bonding": 3, "is_polar": false, "nearest_neighbours_Å": {"Co–Co": 2.37, "Co–Cu": 2.78, "Hf–Co": 2.78}, "neighbours": {"Hf": "12 Co at 2.78 Å and 4 Cu at 2.91 Å", "Co": "6 Co at 2.37 Å, 3 Cu at 2.78 Å and 3 Hf at 2.78 Å [icosahedron]", "Cu": "12 Co at 2.78 Å and 4 Hf at 2.91 Å"}, "lowest_mixture_of_other_formulas": [{"formula": "Hf6Co23", "space_group": "Fm-3m", "share_of_atoms": 0.403, "formation_energy_eV_per_atom": -0.211, "structure_is_from": "the Materials Project"}, {"formula": "Hf2Co3Cu4", "space_group": "Fmmm", "share_of_atoms": 0.375, "formation_energy_eV_per_atom": -0.229, "structure_is_by_analogy": true}, {"formula": "Co", "share_of_atoms": 0.222}], "energy_above_that_mixture_meV_per_atom": 57}, "run_times": {"relaxation_and_ground_state": ["The learned potential PET-OMat, first guess at the structure, which DFT may not use (6 atoms): 11 s on 4 vCPUs (AMD EPYC).", "r²SCAN single point, 2 runs (6 atoms, spin-polarised): 14 s (5×5×5 k-mesh) and 30 s (9×9×9 k-mesh, light settings) on 4 vCPUs (AMD EPYC).", "r²SCAN relaxation (6 atoms, 8×8×8 k-mesh, spin-polarised, 6 steps): 36 s on 4 vCPUs (AMD EPYC).", "r²SCAN relaxation, 2 runs (12 atoms, 256 k-points, spin-polarised, 6 steps): 21 to 25 s each on 16 vCPUs (AMD EPYC).", "r²SCAN single point, 7 runs: from 11 s (6 atoms, 9×9×9 k-mesh, light settings) to 58 s (12 atoms, 432 k-points, spin-polarised, light settings) on 4 vCPUs (AMD EPYC), summing to 3.4 min.", "r²SCAN single point, 5 runs (12 atoms, spin-polarised): from 16 s (432 k-points, light settings) to 31 s (784 k-points) on 16 vCPUs (AMD EPYC), summing to 1.9 min.", "r²SCAN single point with band energies (6 atoms, 11×11×11 k-mesh, bands at 108 k-points, spin-polarised): 28 s on 4 vCPUs (AMD EPYC).", "r²SCAN single point with density of states (6 atoms, 6×6×6 k-mesh, 12×12×12 k-mesh for the density of states, spin-polarised): 16 s on 4 vCPUs (AMD EPYC).", "r²SCAN+SOC single point with density of states (6 atoms, 6×6×6 k-mesh, 12×12×12 k-mesh for the density of states): 24 s on 16 vCPUs (AMD EPYC).", "Together these used 72 vCPU-minutes."]}}